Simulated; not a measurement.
{"formula": "LaScIn6", "space_group": "P4/mmm", "property": "optical response and colour of a metal", "method": {"name": "r²SCAN", "program": "dft", "known_error": "In our tests on 21 metals, its reflectance near 633 nm missed the measured one by 4 percentage points in the median, but by 19 to 28 in copper, TiN and AuAl₂, and in an earlier test by 38 in VN."}, "notes": ["The spectrum is that of independent particles, without local fields or spin–orbit coupling. The free electrons' damping isn't calculated, but taken as 0.1 eV. The transitions between bands are smeared by 0.1 eV, and their lifetimes, which would smooth peaks and dips, are left out.", "A reflectance is a flat surface's at normal incidence, and the colour is that of its mirror reflection in daylight. They and ε are means over polarisations. The film is free-standing and has that mean ε, and the sunlight is AM1.5G. The sphere is far smaller than the wavelength, and a value for a range is a mean over photon energy.", "r²SCAN misplaces the f levels of La, so the transitions from or to them are unreliable.", "The lowest plasmon is taken as the first energy at which ε₁ rises through zero with an ε₂ under 2, or under 5 if that zero is sharp. The strongest peak of energy loss can lie far higher. Over 8 eV ε₁ often grazes zero, so the plasmon can be many eV wide, and another zero could have counted. Its energy hasn't been tested against measurement."], "structure": {"cell": {"a": 4.648, "c": 9.216}, "sites": [["La", "1a", 0, 0, 0], ["Sc", "1b", 0, 0, 0.5], ["In", "1c", 0.5, 0.5, 0], ["In", "1d", 0.5, 0.5, 0.5], ["In", "4i", 0, 0.5, 0.265]], "relaxed_in": "r²SCAN", "starting_structure": "a calculated one from the Alexandria database"}, "values": {"unscreened_plasma_energy_of_free_electrons_eV": 5.45, "polarisation_of_plasmon_and_onset": "none, as they are those of the mean ε", "lowest_plasmon_eV": 12.02, "interband_onset_eV": null, "reflectance_percent": {"450 nm": 65, "550 nm": 71, "633 nm": 72, "650 nm": 72}, "permittivity_at_633_nm": {"ε1": -17, "ε2": 26}, "interband_ε2": {"0.5 eV": 63, "0.75 eV": 37, "1 eV": 38, "1.25 eV": 43, "1.5 eV": 38, "2 eV": 24, "3 eV": 9.4, "5 eV": 7.4}, "plasmonic_quality_−ε1/ε2_at_633_nm": 0.65, "colour_CIELAB": {"L*": 87, "a*": -1, "b*": 5, "C*": 5}, "sunlight_absorbed_by_an_opaque_piece_percent": 30, "daylight_through_a_10_nm_film_percent": 19, "width_of_hyperbolic_range_eV": 0.0, "absorption_of_a_small_sphere_in_water_um2_per_um3": {"400 to 700 nm": 16, "700 to 1350 nm": 3.4}, "mean_interband_ε2_from_800_to_2500_nm": 41}, "ground_state": {"method": "r²SCAN", "program": "dft", "energy_above_hull_meV_per_atom": 7, "magnetic_order": "none"}, "notes_on_the_results": {"notes": ["With the transitions between bands, the lowest plasmon lies at 12.02 eV, where the mean ε₁ rises through zero and ε₂, with the free electrons' part, is 0.16.", "The mean ε₂ of the transitions between bands is already over 1 at 0.3 eV, the lowest energy that is looked at, so no onset is given. A clear window, in which it stays under 1 just above the plasmon, is looked for only where the plasmon lies under 5 eV.", "The absorption of a small sphere of it in water has no strong, clear peak between 0.5 and 5 eV, but rises to 63 μm² per μm³ by 5 eV. The sphere's plasmon needs ε₁ near −3.5 and a small ε₂."]}, "run_times": {"this_property": ["r²SCAN single point with independent-particle optics (8 atoms, 294 k-points, 147-point k-mesh for the optics, 125 bands, k·p interpolation between the k-points): 66 s on 4 vCPUs (AMD EPYC)."]}}